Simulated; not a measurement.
{"step": "Ta(HN(CH3)2)(NH)* → Ta(NH)* + HN(CH3)2*", "face": "ε-TaN(10-11)", "about": "Part of a network of reactions for the thermal atomic layer deposition of TaN on itself. The slab was cut from the crystal at rev-vdW-DF2's lattice (a = 5.210, c = 2.913 Å), and is 9.2 Å thick, with its lowest 58% of atoms held and N outermost. In rev-vdW-DF2 it had the lowest surface energy of 12 endings with the film's own formula, of 4 low-index faces that aren't polar, each in its smallest cell. In rev-vdW-DF2's tests of this slab with Cl, CO and an adatom, a finer k-mesh than the energies' moved an energy of adsorption by up to 0.02 eV (0.7%), a wider cell (where the site was the same) by 0.006 eV (0.3%), and more held layers by 0.03 eV (1.1%), where the percentages are of those energies' mean size. Vibrations are taken on a rigid slab, so by the reduced mass the stretch of a bond to one of its N, other than H's, can be a quarter or more too low. The film is taken to be this form of the crystal, though it may grow in another, or be amorphous.", "method": "Plane-wave PAW DFT in our DFT code. rev-vdW-DF2 made the structures and vibrations, from starts that learned potentials proposed, and r²SCAN+rVV10, optB88-vdW and RPBE are single points on those structures. optB88-vdW is close kin to rev-vdW-DF2, so their agreement shows little, and RPBE has no dispersion, so it binds large fragments too weakly. A star marks what is adsorbed. Each fragment is alone in its cell on a clean face, where a film that grows is crowded and rough. Energies are electronic, with no zero-point energy unless they say so. The slab is Ta48N48, with its lowest 56 atoms held, in a cell of 1.12 nm² by 27.5 Å, with a dipole correction. Its k-mesh is 2×2 shifted for structures and 3×3 shifted for energies, which are extrapolated from a Gaussian smearing of 0.2 eV. Each energy had a search for lower electronic states. rev-vdW-DF2's also tested for a magnet, and the other methods have spin only where it found one. Wavenumbers are with the slab held still, so by the reduced mass the stretch of a bond to one of its atoms is too low, by up to about half where that atom is much the lighter. Reactants and products are each at their lowest found, and apart, from runs that aren't among those timed here. Atoms count as bonded within 1.22 times the sum of their covalent radii plus 0.1 Å, and hollows of different stacking aren't told apart.", "search": "The learned potential PET-MAD began 18 scans and 40 guesses with the bonds half made, and refined the lowest, which it also tried at 24 other places. Another learned potential climbed from 32 copies of the lowest tops. A second search began from a low pose of Ta(HN(CH3)2)(NH)* that DFT had relaxed. DFT tried 3 of the lowest paths, and a lower one may exist. Moves between sites and conformers are taken to be faster than the step. One calculator jumped between all these structures, which is the likely cause of any warning on its trajectory's energy.", "known_errors": ["Against 15 barriers of small molecules on Ru, Rh, Ir and NiAl, derived from measurements (three are those of functionals that match molecular beams, one of them RPBE), the mean absolute error was 0.41 eV (46% of the mean size) in rev-vdW-DF2, 0.50 (55%) in r²SCAN+rVV10, 0.35 (39%) in optB88-vdW and 0.16 (18%) in RPBE. On average rev-vdW-DF2 put the 7 from the gas 0.56 eV (77%) too low, the 5 splittings on the surface 0.29 eV (31%) too low and the 3 recombinations 0.28 eV (22%) too high. In rev-vdW-DF2, 29 differences between them of over 0.2 eV (0.87 on average) were 58% off, and 86% had the right sign. So rev-vdW-DF2 missed our pass mark (0.2 eV and 25%, with differences under 50% off and 85% right in sign). RPBE met it. Trends between faces are barely tested. No measured case had a halogen, a precursor or a large ligand, or was on Mo or a silicide.", "In all 26 whole reactions that were checked against tabulated enthalpies (of metal halides, carbonyls and RuO₄), all four methods put the way from the gaseous precursor to the film too far uphill, by a mean 1.6 to 1.9 eV a molecule (47% to 57% of the mean size). Their spread doesn't show this error, and how it's shared among the steps is unknown.", "A random 162 steps were searched again on PET-MAD alone, about three times as hard and from another seed. In rev-vdW-DF2 its top was over 0.1 eV lower (about 14% of a typical barrier) in 24, and that much higher in 11. Only 10 of the lower ones were converged saddles that lead to the products, and those were at most 0.5 eV lower.", "As a test of the program alone, VASP made r²SCAN+rVV10 single points on the same structures for 1099 steps of smaller fragments without spin. Its barriers differed from our DFT code's by a mean 0.004 eV (0.6% of their mean size), and by at most 0.03."], "outcome": "The top is a saddle that was converged on DFT's forces, with a negative curvature along its mode. DFT relaxations from its two sides gave the structures before and after it. Those could stop at 0.05 eV/Å, so either may be a shelf and no true minimum.", "top_above_the_reactants_eV": {"rev-vdW-DF2": 0.8, "r²SCAN+rVV10": 0.87, "optB88-vdW": 0.79, "RPBE": 0.84, "range": "0.08 eV, 10% of their mean size (0.08 eV without RPBE)"}, "reaction_energy_eV": {"rev-vdW-DF2": -0.22, "r²SCAN+rVV10": -0.18, "optB88-vdW": -0.26, "RPBE": -0.18, "range": "0.08 eV, 38% of their mean size (0.08 eV without RPBE)", "signs": "agree"}, "rates": {"about": "By transition-state theory, at kT/h over the highest in free energy of the top and the two sides, with no tunnelling, diffusion or count of equivalent paths. Where two fragments meet, a constant is per site, and is to be multiplied by both coverages. The adsorbate's atoms vibrate harmonically on a rigid slab, with imaginary modes and those under 50 cm⁻¹ raised to that, which understates the entropy of what is loosely bound.", "°C": [200, 300, 400], "forward": {"rev-vdW-DF2_zero_point_change_to_the_top_eV": -0.05, "rev-vdW-DF2_prefactor_over_the_top_at_300_°C_per_s": "1.0e+13", "log10_rate_constant_per_s": {"rev-vdW-DF2": [5.0, 6.4, 7.4], "r²SCAN+rVV10": [4.2, 5.8, 6.9], "optB88-vdW": [5.1, 6.5, 7.5], "RPBE": [4.5, 6.1, 7.1], "range": [0.9, 0.7, 0.6], "range_without_RPBE": [0.9, 0.7, 0.6]}}, "backward": {"rev-vdW-DF2_zero_point_change_to_the_top_eV": -0.07, "rev-vdW-DF2_prefactor_over_the_top_at_300_°C_per_s": "1.0e+13", "log10_rate_constant_per_s": {"rev-vdW-DF2": [2.8, 4.6, 5.9], "r²SCAN+rVV10": [2.4, 4.3, 5.7], "optB88-vdW": [2.5, 4.4, 5.7], "RPBE": [2.8, 4.6, 5.9], "range": [0.4, 0.3, 0.2], "range_without_RPBE": [0.4, 0.3, 0.2]}}}, "in_rev-vdW-DF2": {"apart": {"Ta(HN(CH3)2)(NH)*": "Ta to 1 N and 4 Ta; N to 2 Ta", "Ta(NH)*": "Ta to 1 N and 4 Ta; N to 2 Ta", "HN(CH3)2*": "N to 1 Ta"}, "along_the_path": {"before": {"eV_against_the_top_on_the_structures_mesh": -0.67, "parting_Ta1–N6_Å": 2.28, "bonded": "Ta to 1 N and 4 Ta; N to 2 Ta"}, "top": {"eV_against_the_top_on_the_structures_mesh": 0.0, "parting_Ta1–N6_Å": 2.77, "bonded": "Ta to 1 N and 4 Ta; N to 1 Ta; N to 2 Ta"}, "after": {"eV_against_the_top_on_the_structures_mesh": -0.41, "parting_Ta1–N6_Å": 3.52, "bonded": "Ta to 1 N and 4 Ta; N to 1 Ta; N to 2 Ta"}}, "at_the_top": {"bonds_to_the_slab_Å": {"Ta1–N(s)": [2.04], "Ta1–Ta(s)": [2.68, 2.79, 3.15, 3.31], "N6–Ta(s)": [2.63], "N12–Ta(s)": [2.15, 2.39]}, "own_bonds_Å": {"C2–N6": 1.48, "N6–C8": 1.48, "Ta1–N12": 2.01}, "bader_charge_e": -0.21, "bader_charges_e": {"Ta1": 0.95, "C2": 0.3, "N6": -1.06, "C8": 0.29, "N12": -1.48}, "work_function_eV": {"clean": 4.28, "with_it": 3.09}, "d_band_centre_of_the_bonded_atoms_when_clean_eV": 0.9, "largest_move_of_a_slab_atom_Å": 0.21, "wavenumbers_cm-1": "160i 58 71 86 100 120 141 166 171 206 230 243 403 448 528 647 737 852 979 1001 1047 1109 1176 1220 1368 1390 1410 1419 1436 1441 1449 2894 2904 2950 2962 3004 3024 3027 3328", "structure_Å": "Ta1 0.00 0.00 1.17; C2 0.43 -2.73 3.02; H3 1.33 -3.04 2.48; H4 0.16 -3.48 3.78; H5 0.64 -1.77 3.54; N6 -0.67 -2.54 2.05; H7 -0.75 -3.45 1.54; C8 -1.98 -2.26 2.68; H9 -2.77 -2.32 1.91; H10 -1.98 -1.25 3.11; H11 -2.20 -2.99 3.48; N12 -1.27 1.53 0.93; H13 -2.01 1.84 1.58; Ta(s) 0.99 0.39 -1.29; Ta(s) -2.47 0.33 -0.75; Ta(s) -0.39 -2.18 -0.54; Ta(s) -0.32 2.85 -0.47; N(s) 1.36 -1.17 0.18"}}, "run_times": ["a search for a fragment's poses with the learned potential PET-MAD (109 atoms): 1,116 s on 16 vCPUs (Intel Xeon).", "a search for a step's saddles with the learned potential PET-MAD, 3 runs (109 atoms): 1,649 to 1,984 s each on 16 vCPUs (AMD EPYC, Intel Xeon).", "rev-vdW-DF2 search for a saddle and its ends in our DFT code, with the learned potential PET-MAD choosing the steps, 3 runs (109 atoms): 1,368 to 2,116 s each on 16 vCPUs (Intel Xeon).", "rev-vdW-DF2 relaxation of a slab in our DFT code (96 atoms): 72 s on 16 vCPUs (AMD EPYC).", "rev-vdW-DF2 single point on a slab in our DFT code, with a search for lower electronic states, 3 runs (96 to 109 atoms): 88 to 752 s each on 16 vCPUs (AMD EPYC, Intel Xeon).", "r²SCAN+rVV10 single point on a slab in our DFT code, with a search for lower electronic states, 2 runs (96 to 109 atoms): 280 to 864 s each on 16 vCPUs (AMD EPYC, Intel Xeon).", "optB88-vdW single point on a slab in our DFT code, with a search for lower electronic states, 2 runs (96 to 109 atoms): 127 to 363 s each on 16 vCPUs (Intel Xeon).", "RPBE single point on a slab in our DFT code, with a search for lower electronic states, 2 runs (96 to 109 atoms): 103 to 214 s each on 16 vCPUs (Intel Xeon).", "searches for saddles and their ends with a learned potential, and not DFT (109 atoms): 41 s on one shared H100.", "rev-vdW-DF2 force constants of an adsorbate by finite differences in our DFT code, 3 runs (109 atoms): 1,520 to 1,813 s each on 16 vCPUs (Intel Xeon)."]}